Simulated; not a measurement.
{"formula": "Na2PmYTe4", "space_group": "P2/m", "property": "electric field gradients and quadrupole couplings", "method": {"name": "r²SCAN+rVV10", "program": "our DFT code", "known_error": "In our tests on 74 crystals, 83 quadrupole couplings of various elements lay typically 10% from the measured ones, and within 25% four times in five, though small ones can be far off."}, "notes": ["The gradients are for atoms at rest. Vzz is the tensor's principal value of largest size. A coupling is the size of eQVzz/h, for the isotope's tabulated quadrupole moment Q (Stone, IAEA, INDC(NDS)-0833, 2021). A site's number counts its element's sites in the structure's order.", "Spin–orbit coupling is left out, which can move the gradients at and beside Te. In our tests it moved some heavy elements' by next to nothing, and Bi's in Bi₂Se₃ by over half.", "Any hyperfine field from the 4f moments of Pm is left out.", "The remaining notes are on the crystal's structure and ground state.", "Pm is calculated as trivalent, with its 4f electrons held in the core, so their moment and levels are left out. Its PAW file is pslibrary's, regenerated with an added f projector that was set by agreement with VASP.", "The gap in r²SCAN+rVV10 is typically 20 to 30% too narrow, by our tests.", "With spin–orbit coupling a gap in r²SCAN+rVV10 is usually too narrow, so it needn't be nearer the real one than the gap without.", "The ground state's values with spin–orbit coupling are our DFT code's without it, plus the changes that VASP finds in r²SCAN, since our DFT code can't add it with our PAW files that hold 4f electrons in the core."], "caution": "The crystal's structure or ground state is in some doubt; see the notes after the results.", "structure": {"cell": {"a": 7.694, "b": 4.445, "c": 7.863, "beta": 109.04}, "sites": [["Na", "1a", 0, 0, 0], ["Na", "1e", 0.5, 0.5, 0], ["Pm", "1f", 0, 0.5, 0.5], ["Y", "1g", 0.5, 0, 0.5], ["Te", "2m", 0.2516, 0, 0.7402], ["Te", "2n", 0.2592, 0.5, 0.2628]], "relaxed_in": "r²SCAN+rVV10", "starting_structure": "a calculated one from the Alexandria database"}, "values": {"sites": {"Na1": {"Vzz_1e21_V_per_m2": -0.027, "asymmetry": 0.27, "Vzz_axis": "at 48° to its shortest bond (to Te)", "isotope": "23Na", "quadrupole_coupling_size_MHz": 0.069, "highest_NQR_line_MHz": 0.035}, "Na2": {"Vzz_1e21_V_per_m2": -0.038, "asymmetry": 0.31, "Vzz_axis": "at 41° to its shortest bond (to Te)", "isotope": "23Na", "quadrupole_coupling_size_MHz": 0.095, "highest_NQR_line_MHz": 0.048}, "Pm": {"Vzz_1e21_V_per_m2": null}, "Y": {"Vzz_1e21_V_per_m2": -0.4, "asymmetry": 0.76}, "Te1": {"Vzz_1e21_V_per_m2": 2.32, "asymmetry": 0.28}, "Te2": {"Vzz_1e21_V_per_m2": -2.42, "asymmetry": 0.46}}}, "ground_state": {"method": "r²SCAN+rVV10", "program": "our DFT code", "energy_above_hull_meV_per_atom": 2, "magnetic_order_without_4f_moments": "none"}, "notes_on_the_results": {"notes": ["In 10²¹ V/m², Vzz comes out as −0.5 (asymmetry 0.05) at Pm. That isn't given as a value, since the 4f electrons are frozen as a round shell, which leaves out their own gradient.", "The remaining notes are on the crystal's structure and ground state.", "The ground state's band edges weren't searched for again with spin–orbit coupling, so its gap with that may be too wide."]}, "run_times": {"this_property": ["Our DFT code, r²SCAN+rVV10 single point with electric field gradients (8 atoms, 144 k-points): 35 s on 4 vCPUs (Intel Xeon)."]}}